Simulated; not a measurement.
{"formula": "Ti3NiAl3Si2", "space_group": "P-62m", "property": "optical response and colour of a metal", "method": {"name": "r²SCAN", "program": "dft", "known_error": "In our tests on 21 metals, its reflectance near 633 nm missed the measured one by 4 percentage points in the median, but by 19 to 28 in copper, TiN and AuAl₂, and in an earlier test by 38 in VN."}, "notes": ["The spectrum is that of independent particles, without local fields or spin–orbit coupling. The free electrons' damping isn't calculated, but taken as 0.1 eV. The transitions between bands are smeared by 0.1 eV, and their lifetimes, which would smooth peaks and dips, are left out.", "A reflectance is a flat surface's at normal incidence, and the colour is that of its mirror reflection in daylight. They and ε are means over polarisations. The film is free-standing and has that mean ε, and the sunlight is AM1.5G. The sphere is far smaller than the wavelength, and a value for a range is a mean over photon energy.", "These are the figures of the magnetic order that is given, and can change much with that order. The plasma energy and colour can be far off if the moments are false.", "The lowest plasmon is taken as the first energy at which ε₁ rises through zero with an ε₂ under 2, or under 5 if that zero is sharp. The strongest peak of energy loss can lie far higher. Over 8 eV ε₁ often grazes zero, so the plasmon can be many eV wide, and another zero could have counted. Its energy hasn't been tested against measurement."], "caution": "The crystal's structure or ground state is in some doubt; see the notes after the results.", "structure": {"cell": {"a": 6.476, "c": 3.6}, "sites": [["Ti", "3f", 0.4048, 0, 0], ["Ni", "1a", 0, 0, 0], ["Al", "3g", 0.7549, 0, 0.5], ["Si", "2d", "1/3", "2/3", 0.5]], "relaxed_in": "r²SCAN", "starting_structure": "a calculated one from the Alexandria database"}, "values": {"unscreened_plasma_energy_of_free_electrons_eV": 2.84, "least_unscreened_plasma_energy_over_polarisations_eV": 2.46, "polarisation_of_plasmon_and_onset": "across c", "lowest_plasmon_eV": 17.76, "interband_onset_eV": null, "reflectance_percent": {"450 nm": 49, "550 nm": 48, "633 nm": 49, "650 nm": 48}, "permittivity_at_633_nm": {"ε1": 6.0, "ε2": 18}, "interband_ε2": {"0.5 eV": 48, "0.75 eV": 34, "1 eV": 37, "1.25 eV": 34, "1.5 eV": 27, "2 eV": 19, "3 eV": 18, "5 eV": 12}, "colour_CIELAB": {"L*": 75, "a*": 2, "b*": 0, "C*": 2}, "sunlight_absorbed_by_an_opaque_piece_percent": 46, "daylight_through_a_10_nm_film_percent": 25, "width_of_hyperbolic_range_eV": 0.0, "absorption_of_a_small_sphere_in_water_um2_per_um3": {"400 to 700 nm": 12, "700 to 1350 nm": 4.8}, "mean_interband_ε2_from_800_to_2500_nm": 35}, "ground_state": {"method": "r²SCAN", "program": "dft", "energy_above_hull_meV_per_atom": 82, "magnetic_order": "ferromagnetic", "kind_of_order_is_decided_in_this_method": false}, "notes_on_the_results": {"notes": ["The free electrons' plasma energy is 2.84 eV (3.0 across c and 2.5 along c). The plasmon is given for light polarised across c, where the crystal conducts best. That polarisation's ε₁ first rises through zero at 0.58 eV, but with an ε₂ of 50 that is too damped to count as a plasmon. The lowest zero that is sharp, or has little loss, is the plasmon at 17.76 eV.", "For light polarised across c, the ε₂ of the transitions between bands is already over 1 at 0.3 eV, the lowest energy that is looked at, so no onset is given. A clear window, in which it stays under 1 just above the plasmon, is looked for only where the plasmon lies under 5 eV.", "At 633 nm, depending on the polarisation, it reflects 52% across c and 44% along c, a contrast of 7 points by the unrounded values.", "The absorption of a small sphere of it in water has no strong, clear peak between 0.5 and 5 eV, but rises to 42 μm² per μm³ by 5 eV. The sphere's plasmon needs ε₁ near −3.5 and a small ε₂.", "From 3.86 eV to 5.16 eV, ε₁ is negative for one polarisation and positive for another, and that is the widest of several such stretches. But to count as hyperbolic it has to be larger in size than ε₂ in both, and no such range is 0.05 eV wide. Within that stretch it comes nearest at 4.04 eV, where ε is 1.5 + 13i across c and −1.7 + 15i along c.", "The remaining notes are on the crystal's structure and ground state.", "The magnetic order is undecided, since the lowest states are too close to rank with confidence. DFT often gives a metal weak moments that the real one lacks, so this one's may not be real."]}, "run_times": {"this_property": ["r²SCAN single point with independent-particle optics (9 atoms, 896 k-points, 98 bands, k·p interpolation between the k-points, spin-polarised): 3.2 min on 4 vCPUs (Intel Xeon)."]}}